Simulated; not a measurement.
{"property": "adsorption energy", "adsorbate": "Ru(C6H6)(chd)", "adsorbate_name": "(benzene)(1,3-cyclohexadiene)ruthenium", "adsorbate_formula": "C12H14Ru", "surface": "W(110), with half a layer of O in threefold hollows (2×1)", "series": ["Adsorption of compounds of Ru on W(110), with half a layer of O in threefold hollows (2×1), changing the ligands", "Adsorption of Ru(C6H6)(chd) on metals with adsorbed O, changing the metal, with its usual cover of O"], "definition": "The energy of the slab with one adsorbate, less those of the relaxed clean slab and the free adsorbate, so that a negative one means binding. It has no zero-point, thermal or spin–orbit term.", "method": "Plane-wave PAW DFT in our DFT code, with a dipole correction and Gaussian smearing of 0.2 eV, extrapolated to none. r²SCAN+rVV10 relaxed the slabs at a cutoff of 570 eV with a Γ-centred 3×3 mesh. rev-vdW-DF2 and vdW-DF2 each relaxed the lowest structure and its references again, with no search of its own (so a looser form may be lower in it) and with the slab scaled to its own lattice, at 510 eV (570 for vdW-DF2). VASP 6.6.1 repeated the main single points at 600 eV, from two starts of the spins and with a free moment. Its slabs had real-space projectors, and each of their starts began with a rough run in RPBE. The free adsorbate is in a box, at Γ with 0.01 eV of smearing, relaxed from a conformer that the learned potential OrbMol chose. Our DFT code's cutoffs are the middle of a smooth edge, and its single points have its search for lower electronic states. The slab's runs have no spin, and that with the adsorbate was tested for a magnetic state.", "slab": "The slab was cut from the bulk crystal, with 4 atomic layers. The lowest 2 are held at the bulk's places. Its cell has 64 W and 8 O, and one adsorbate on one side, which is 0.88 per nm².", "search": "The learned potential PET-MAD with D3 and another learned potential proposed poses from 240 starts and 48 further moves. DFT took a few steps in 17 trials, and went on to relax 8. The search was for the whole molecule, and didn't look for its reactions, whose products may lie much lower. A further search with PET-MAD, from 80 more starts, let the molecule's ligands slip on its metal, and DFT's trials include its best whole poses. Starts were put in contact, so a barrier may lie between the gas and a structure here.", "known_errors": "This sort of face wasn't checked against measurements. On others r²SCAN+rVV10 mostly bound small adsorbates too strongly, with mean errors of 23% for atoms, radicals and CO on bare metals, 31% for other molecules there and 41% on bare conducting compounds. Against the RPA on its own structures, on Cu, Ru, Mo and TiN, r²SCAN+rVV10 bound molecules more strongly by 0.42 eV on average (44%, in 38 cases), and atoms and radicals by 0.45 eV (12%, in 17). rev-vdW-DF2 did so by 21% and 13%. In 70 random cases, two searches that were at least as thorough as this one differed by over 0.05 eV in five (by up to 1.2 eV, or about 50%), and in a sixth only one of them found a minimum with the molecule whole. So a lower structure is missed in a few per cent or more. In 25 cases, 1.3 to 2 times the area moved the energy by 0.02 eV on average (1%), and 0.19 at most. On ten metallic faces two more held layers moved CO's and O's energies by 0.06 eV on average (2%), and by 0.13 at most.", "notes": ["A ligand has slipped or loosened, so that 6 of the molecule's 10 Ru–C bonds are still near a normal length."], "doubts": ["Some of these results are doubtful; see the notes after them."], "adsorption_energy_eV": {"r²SCAN+rVV10": -0.98, "rev-vdW-DF2": -0.61, "vdW-DF2": null, "r²SCAN+rVV10 in VASP": -1.0}, "why_null": {"vdW-DF2": "It didn't keep this form in that functional. It is split into C6H8Ru (bonded to the surface's O and W) and C6H6 (with no bond to the surface). Within the adsorbate 6 Ru–C bonds opened."}, "agreement": "The 2 functionals agree on the sign. They span 0.37 eV, or 38% of r²SCAN+rVV10's value.", "lower_product_from_another_start": {"about": "So in r²SCAN+rVV10 the whole adsorbate is at best metastable. The barrier to this wasn't calculated and may be high, and other products may lie lower.", "binding": "It is split into C6H8Ru (bonded to the surface's O and W) and C6H6 (with no bond to the surface). Within the adsorbate 6 Ru–C bonds opened.", "energy_from_the_same_zero_eV": {"r²SCAN+rVV10": -2.47, "rev-vdW-DF2": -2.21, "vdW-DF2": -2.51}}, "in_r²SCAN+rVV10": {"geometry": {"about": "A bond here is a distance within 0.4 Å of the sum of two covalent radii, or 0.3 Å with H.", "binding": "Its Ru is bonded to 2 O and 1 W of the surface; 1 of its C is bonded to 2 W of the surface; 1 of its C is bonded to 1 W of the surface; 1 of its H is bonded to 1 W of the surface. Within the adsorbate 4 Ru–C bonds opened.", "bonds_to_the_surface": {"adsorbate Ru (which had bonds to 10 C) to surface W (which had 2 O among its neighbours)": {"ang": [2.74], "bond_index_ICOBI": [0.36]}, "adsorbate C (which had bonds to 2 C, 1 H and 1 Ru) to surface W (which had 1 O among its neighbours)": {"ang": [2.27, 2.4], "bond_index_ICOBI": [0.4, 0.33]}, "adsorbate Ru (which had bonds to 10 C) to surface O (which had bonds to 3 W)": {"ang": [2.23, 2.24], "bond_index_ICOBI": [0.21, 0.21]}, "adsorbate C (which had bonds to 2 C, 1 H and 1 Ru) to surface W (which had 2 O among its neighbours)": {"ang": [2.54], "bond_index_ICOBI": [0.2]}, "adsorbate H (which had bonds to 1 C) to surface W (which had 2 O among its neighbours)": {"ang": [2.21], "bond_index_ICOBI": [0.04]}}, "height_of_its_lowest_C_over_the_outermost_O_ang": 0.93, "its_most_changed_bonds_free_and_adsorbed_ang": {"Ru–C": [[2.211, 4.006], [2.24, 3.913], [2.242, 3.237], [2.213, 3.178]], "C–C": [[1.418, 1.486], [1.413, 1.348], [1.412, 1.469], [1.419, 1.461]], "C–H": [[1.083, 1.102], [1.082, 1.094], [1.082, 1.089], [1.081, 1.078]]}, "largest_move_in_the_slab_but_for_H_ang": {"W": 0.18}, "shortest_distance_to_its_periodic_images_ang": 3.28}, "parts_of_the_energy_eV": {"straining_the_slab": 0.42, "straining_the_adsorbate": 3.88, "between_its_periodic_images_without_the_slab": -0.02, "joining_the_two_in_those_shapes": -5.26}, "rVV10's_term_within_the_whole_eV": -1.13, "bader_charges_e": {"net_on_the_adsorbate's_atoms": -0.05, "at_its_closest_bonds_before_and_after": {"surface W (which had 1 O among its neighbours)": [0.38, 0.62], "adsorbate Ru (which had bonds to 10 C)": [0.68, 0.74], "surface O (which had bonds to 3 W)": [-1.14, -1.17], "adsorbate C (which had bonds to 2 C, 1 H and 1 Ru)": [-0.07, -0.32]}}, "dipole_of_the_free_adsorbate_debye": 1.5, "work_function_clean_and_covered_eV": [5.13, 3.94], "d_band_centre_of_the_clean_site_from_the_fermi_level_eV": {"W": -0.11}, "other_relaxed_structures": [{"binding": "Its H is near enough to the surface's W for a long or partial bond.", "closest_bonds": ["adsorbate H (which had bonds to 1 C) to surface W (which had 1 O among its neighbours), 2.47 Å"], "energy_from_the_same_zero_eV": -0.89}, {"binding": "No atom of it is within bonding distance of the surface, and it has no ordinary hydrogen bond.", "energy_from_the_same_zero_eV": -0.89}], "structure": {"about": "In Å, from the slab's nearest atom, with z along the outward normal.", "cell_ang": [[10.951, 0.0, 0.0], [-3.65, 10.325, 0.0], [0.0, 0.0, 29.0]], "adsorbate": ["Ru 5.98 1.67 1.60", "C 2.03 1.81 0.95", "C 2.31 3.00 1.74", "C 3.32 3.07 2.63", "C 4.13 1.90 2.90", "C 3.96 0.73 2.15", "C 2.95 0.65 1.09", "H 0.97 1.53 1.05", "H 1.63 3.85 1.62", "H 3.50 3.97 3.19", "H 4.57 1.82 3.88", "H 4.31 -0.22 2.56", "H 2.44 -0.32 1.13", "C 6.88 1.11 4.42", "C 6.74 2.64 4.41", "C 6.74 3.16 2.98", "C 7.80 2.73 2.14", "C 8.02 1.33 2.16", "C 7.13 0.59 3.01", "H 7.71 0.79 5.07", "H 5.98 0.63 4.83", "H 5.84 2.96 4.94", "H 7.58 3.11 4.95", "H 6.40 4.19 2.86", "H 8.36 3.39 1.48", "H 8.74 0.85 1.51", "H 7.15 -0.49 2.91"], "nearest_atoms_of_the_slab": ["O 0.00 0.00 0.00", "W 0.54 1.75 -1.11", "O 5.60 0.08 0.08", "O 4.72 2.72 0.08", "W 3.14 1.77 -1.03", "O 10.07 2.68 0.02", "O 9.18 5.24 0.00", "W 1.42 -0.87 -1.18", "W 6.05 1.78 -1.14", "W 4.08 -0.69 -1.13", "O 0.95 -2.51 0.00", "W 8.65 1.85 -1.19", "W 2.26 4.46 -1.20", "W 7.74 4.45 -1.22", "O 3.72 5.27 0.00", "W 9.54 -0.75 -1.22", "W -0.36 4.32 -1.14", "O 6.43 -2.49 0.02", "W 6.94 -0.83 -1.14", "W 2.38 -3.42 -1.14"]}}, "as_the_other_functionals_relaxed_it": {"rev-vdW-DF2": {"lattice_longer_by_percent": 0.3, "binding": "Its Ru is bonded to 2 O and 1 W of the surface; 1 of its C is bonded to 2 W of the surface; 1 of its C is bonded to 1 W of the surface. Within the adsorbate 4 Ru–C bonds opened.", "bond_from_its_Ru_to_W_ang": 2.77}}, "orbital_levels_from_the_vacuum_eV": {"about": "An empty level within 1.2 eV of the vacuum is left out.", "r²SCAN+rVV10": {"free_adsorbate": {"highest_filled": -4.54}}}, "notes_on_the_results": {"doubts": ["It counts as whole, but has 4 Ru–C bonds stretched by over 18%, and so has gone part of the way to a reaction."]}, "runs_below": "They are those on the slab with its adsorbate, and any that ran out of memory. The references' had like inputs, and are left out with their warnings. The first steps were stopped after six on purpose, which our DFT code can call a failure.", "run_times": ["relaxations with a learned potential, and not DFT (99 atoms): 48 s on one shared H100.", "search for poses with the learned potential PET-MAD-S 1.6.0 and D3, 2 runs (99 atoms): 1,232 to 1,806 s each on 16 vCPUs (AMD EPYC).", "r²SCAN+rVV10 first steps from several poses in our DFT code, 5 runs (99 atoms): 1,504 to 4,151 s each on 8 vCPUs (AMD EPYC, Intel Xeon).", "r²SCAN+rVV10 relaxation in our DFT code, 9 runs (99 atoms): 234 to 6,126 s each on 8 vCPUs (AMD EPYC, Intel Xeon).", "r²SCAN+rVV10 single point in our DFT code, 5 runs (99 atoms): 201 to 1,604 s each on 16 vCPUs (AMD EPYC, Intel Xeon).", "run in our DFT code that needed more memory, 3 runs: 211 to 581 s each on 8 vCPUs (Intel Xeon).", "rev-vdW-DF2 relaxation in our DFT code, 2 runs (99 atoms): 1,315 to 1,413 s each on 8 vCPUs (AMD EPYC, Intel Xeon).", "rev-vdW-DF2 single point in our DFT code, 2 runs (99 atoms): 64 to 66 s each on 16 vCPUs (AMD EPYC).", "vdW-DF2 relaxation in our DFT code, 2 runs (99 atoms): 1,690 to 2,930 s each on 16 vCPUs (AMD EPYC, Intel Xeon).", "vdW-DF2 single point in our DFT code, 2 runs (99 atoms): 175 to 242 s each on 16 vCPUs (Intel Xeon)."]}